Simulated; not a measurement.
{"formula": "MnSn2O2Br2", "space_group": "C2/m", "property": "refractive index and optical absorption", "method": {"name": "r²SCAN+U+rVV10 by independent particles, moved to HSE06's gap, without excitons, local fields, phonons or spin–orbit coupling", "program": "dft", "known_error": "We have no test on magnets, and in our tests on 54 other crystals with direct gaps over 1.2 eV, it missed the refractive index measured below the gap by 3% on average."}, "notes": ["In a magnet one shift for all transitions is crude, and those within an ion's own shell, which colour many such crystals, are missing. Local fields would lower the index and the absorption most for light polarised perpendicular to its layers. In our tests on four layered semiconductors, that index less the one within the layers was 0.2 to 0.6 too high, so a large birefringence may be half the real one, and a small one many times too small or of the wrong sign.", "The onsets share the error of HSE06's gap. We have no test on such magnets, and in our tests on 44 magnetic insulators of 3d metals HSE06 missed the measured gap by 0.7 eV on average.", "The remaining notes are on the crystal's structure and ground state.", "In our tests on oxides, the gap in r²SCAN with a U missed measured ones by 0.5 eV on average, and was about as often too wide as too narrow.", "r²SCAN+U+rVV10 can choose the wrong magnetic order, or give one to a crystal that really has none."], "structure": {"cell": {"a": 12.128, "b": 3.682, "c": 8.159, "beta": 124.89}, "sites": [["Mn", "2a", 0, 0, 0], ["Sn", "4i", 0.1841, 0, 0.7822], ["O", "4i", 0.1932, 0, 0.0565], ["Br", "4i", 0.4194, 0, 0.71]], "relaxed_in": "r²SCAN+U+rVV10 (U = 1.7 eV on Mn)", "starting_structure": "a calculated one from the Alexandria database"}, "values": {"refractive_index_at_long_wavelengths": 2.27, "electronic_permittivity": 5.16, "refractive_index_at_589_nm": 2.4, "refractive_index_at_589_nm_by_polarisation": {"perpendicular to the ab plane": 2.25, "along b": 2.37, "along a": 2.57}, "birefringence_at_long_wavelengths": 0.224, "birefringence_at_589_nm": 0.311, "abbe_number": 12, "onset_of_direct_absorption_at_1_per_μm_eV": 3.0, "onset_above_band_gap_eV": 0.24, "onset_of_direct_absorption_at_10_per_μm_eV": 3.56, "direct_absorption_at_589_nm_per_μm": 0, "efficiency_of_an_ideal_solar_cell_0.5_μm_thick_by_direct_absorption_percent": 4.2}, "ground_state": {"method": "r²SCAN+U+rVV10", "program": "dft", "energy_above_hull_meV_per_atom": 7, "magnetic_order": "antiferromagnetic"}, "notes_on_the_results": {"notes": ["Every transition is moved up by 0.53 eV, which makes the least direct gap 2.93 eV, as in HSE06. The band gap in HSE06 is 2.76 eV, and without phonons nothing is absorbed between the two.", "The transition across r²SCAN+U+rVV10's least direct gap is weak: its Kane energy 2|p|²/m is 0.30 eV, as a mean over polarisations. The first transition at that point whose mean Kane energy is 1 eV or more lies 0.50 eV higher.", "Some polarisation reaches 1 per μm at 2.94 eV, and at 3.46 eV all of them do, a spread of 0.52 eV. The first polarisation lies nearly perpendicular to the bc plane and the last at 16° from b, 87° apart.", "Up to 10 eV, the mean ε₂, smoothed by 0.1 eV, has peaks of 5.8 at 4.7 eV and 6.2 at 6.2 eV.", "Sunlight (AM1.5G) offers 3.5 mA/cm² above the band gap of 2.76 eV, of which a film 500 nm thick on a mirror, with no reflection at its front, absorbs 1.9 by direct transitions. With only the radiative loss of a perfect absorber with that gap, a film's efficiency would be 4.2%."]}, "run_times": {"this_property": ["HSE06 single point with band energies (14 atoms, 36 k-points, bands at 9 k-points, spin-polarised): 37 s on 16 vCPUs (AMD EPYC).", "PBEsol+U single point (14 atoms, 12 k-points, spin-polarised): 8 s on 4 vCPUs (AMD EPYC).", "HSE06 single point (14 atoms, 36 k-points, spin-polarised): 26 s on 16 vCPUs (AMD EPYC).", "r²SCAN+U+rVV10 single point with independent-particle optics (14 atoms, 144 k-points, 136 bands, k·p interpolation between the k-points, spin-polarised): 2.0 min on 16 vCPUs (AMD EPYC).", "r²SCAN+U+rVV10 single point with independent-particle optics (14 atoms, 144 k-points, 1 k-point for the optics, 34 empty bands, spin-polarised): 39 s on 16 vCPUs (AMD EPYC).", "Together these used 59 vCPU-minutes."]}}